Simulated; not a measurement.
{"formula": "Rb3CaCu2F9", "space_group": "C2", "property": "altermagnetism and spin splitting", "method": {"name": "r²SCAN+U (U = 3 eV on Cu)", "program": "dft", "known_error": "Its classing of a given order agreed with a second analysis for all 137 antiferromagnets in our tests, so it is as sure as the calculated order and structure."}, "notes": ["In the calculated order, spins are opposed in all of the Cu–Cu pairs at 4.01 Å and in none at 4.29 Å. The real crystal's pattern can be another.", "The remaining notes are on the crystal's structure and ground state.", "In our tests on five chlorides and bromides, the gap in r²SCAN with a U was up to 1.5 eV too narrow. We have tested no fluoride, whose gap may be several eV too narrow.", "r²SCAN+U can choose the wrong magnetic order, or give one to a crystal that really has none.", "With a U, an order of the d orbitals can distort a crystal far more than it really does."], "structure": {"cell": {"a": 10.213, "b": 6.044, "c": 7.341, "beta": 91.92}, "sites": [["Rb", "2a", 0, 0, 0], ["Rb", "4c", 0.1682, 0.5146, 0.6754], ["Ca", "2b", 0, 0.0228, 0.5], ["Cu", "4c", 0.1616, 0.5087, 0.1629], ["F", "2a", 0, 0.4919, 0], ["F", "4c", 0.0804, 0.7668, 0.3278], ["F", "4c", 0.0874, 0.2852, 0.3166], ["F", "4c", 0.1803, 0.0123, 0.6782], ["F", "4c", 0.2387, 0.7194, 0.0084]], "relaxed_in": "r²SCAN+U (U = 3 eV on Cu)", "starting_structure": "a calculated one from the Alexandria database"}, "values": {"is_altermagnet": false, "largest_spin_moment_within_a_sphere_μB": 0.8, "best_other_order_less_best_altermagnet_meV_per_magnetic_atom": -2.2}, "ground_state": {"method": "r²SCAN+U", "program": "dft", "energy_above_hull_meV_per_atom": 15, "magnetic_order": "antiferromagnetic"}, "notes_on_the_results": {"notes": ["It isn't an altermagnet, since a translation takes one spin's atoms to the other's, which makes the two spins' bands the same at every k-point. Of the orders that were searched, the best altermagnet lies 2.2 meV per Cu higher. That compares the best order of each sort on the structure and k-points of the search's rougher runs, and so leaves out what each gains by relaxing.", "The remaining notes are on the crystal's structure and ground state.", "The crystal's relaxation began in space group P-3m1 with 15 atoms in the primitive cell, and didn't keep that symmetry."]}}